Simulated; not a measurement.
{"formula": "ZnCr2O4", "space_group": "Fd-3m", "property": "the optical frequencies, with the atoms that move in each", "method": {"name": "lattice dynamics at Γ, starting from the crystal as relaxed in BLYP", "program": "our DFT code", "run_in": "BLYP", "as_run": ["Our DFT code calculated the vibrations at Γ by perturbation theory in BLYP, for the relaxed crystal, in its magnetic order and averaged over that order's domains."], "in_general": "The harmonic frequencies at the zone centre of the primitive cell are calculated in the ground state's own method and magnetic order, for a metal or an insulator. They leave out the longitudinal shift, anharmonicity and the rest of the zone, so they can't show that a crystal is stable. Against 15 or more crystals' measurements, r²SCAN's and HSE06's highest frequency was typically 2 or 3% off, more if soft. Our DFT code gives the force constants, or VASP the forces on displaced atoms, from which our own scripts take them. The scripts impose the crystal's symmetry and the acoustic sum rule, and find the modes."}, "notes": ["Our DFT code calculated the vibrations at Γ by perturbation theory in BLYP, for the relaxed crystal, in its magnetic order and averaged over that order's domains."], "values": {"lowest_optical_vibration_at_Γ_in_cm⁻¹": 168, "highest_vibration_at_Γ_without_the_longitudinal_shift_in_cm⁻¹": 630}, "structure": {"origin_choice": 2, "cell": {"a": 8.472}, "sites": [["Zn", "8a", 0.125, 0.125, 0.125], ["Cr", "16d", 0.5, 0.5, 0.5], ["O", "32e", 0.2618, 0.2618, 0.2618]], "relaxed_in": "BLYP", "starting_structure": "a measured one from the Crystallography Open Database"}, "notes_on_the_results": {"notes": ["Optical vibrations at Γ in cm⁻¹, each with the element that has the largest share of its kinetic energy: 168 (×3, 56% Zn), 172 (×3, 96% Zn), 201 (×3, 83% Cr), 272 (×2, 99% Cr), 323 (×3, 69% Cr), 395 (×3, 100% O), 400 (93% Cr), 410 (×3, 83% O), 414 (×2, 100% O), 441 (×3, 67% O), 450 (×2, 99% O), 457 (×3, 97% O), 551 (×3, 77% O), 552 (×3, 99% O), 602 (93% O), 630 (100% O). In a polar crystal these are the transverse frequencies.", "Each element's frequency in cm⁻¹, if one of its atoms moved in every primitive cell, all in step, with the other atoms held, as a root mean square over sites and directions: Zn 188, Cr 309 and O 460. The root mean square of all the frequencies at Γ, with the three acoustic ones as zero, is 391 cm⁻¹."]}, "run_times": {"this_calculation": ["Our DFT code, BLYP DFPT Γ-point phonons with their ground state (28 atoms, 64 k-points, spin-polarised): 13 min on 16 vCPUs (Intel Xeon)."]}}